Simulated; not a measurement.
{"formula": "FeTe2", "space_group": "Pnnm", "property": "relaxed structure and ground state", "method": {"name": "r²SCAN", "program": "dft", "spin_orbit_shift_from": {"band gap": "r²SCAN+SOC", "formation energy": "r²SCAN+SOC"}, "in_general": "The crystal is relaxed with density functional theory in a plane-wave PAW code, using r²SCAN, a meta-GGA functional, with spin. DFT starts from a learned potential's guess (PET-MAD or PET-OMat) where that lies near the starting structure, and from the starting structure too where the guess goes far. A few collinear magnetic orders are tried wherever a moment survives, and the relaxation keeps the starting symmetry unless such an order lowers it. All this is at 0 K, for perfectly ordered crystals, without zero-point energy, spin–orbit coupling, a Hubbard U or long-range dispersion forces."}, "structure": {"cell": {"a": 5.246, "b": 6.246, "c": 3.88}, "sites": [["Fe", "2a", 0, 0, 0], ["Te", "4g", 0.2241, 0.363, 0]], "relaxed_in": "r²SCAN", "starting_structure": "a calculated one from the Materials Project", "before_relaxation": {"space_group": "Pnnm", "cell": {"a": 5.244, "b": 6.243, "c": 3.874}, "sites": [["Fe", "2a", 0, 0, 0], ["Te", "4g", 0.2243, 0.3628, 0]]}}, "values": {"volume_Å3_per_atom": 21.19, "density_g_per_cm3": 8.13, "formation_energy_eV_per_atom": -0.065, "cohesive_energy_eV_per_atom": 3.13, "band_gap_eV": 0.43, "least_direct_gap_eV": 0.9, "formation_energy_with_spin_orbit_eV_per_atom": -0.056, "band_gap_with_spin_orbit_eV": 0.41, "magnetic_order": "none"}, "notes_on_the_results": {"notes": ["Relaxed FeTe₂: space group Pnnm, 6 atoms in the primitive cell, 21.19 Å³ per atom, 8.13 g/cm³", "Neighbours: Fe has 6 Te (2 at 2.55 and 4 at 2.57 Å) [FeTe₆ octahedron, angles 82 to 98°]. Te has 3 Fe (1 at 2.55 and 2 at 2.57 Å) and 1 Te at 2.91 Å. The shortest Fe–Fe distance is 3.88 Å.", "Formation energy: −0.065 eV per atom, from ferromagnetic bcc Fe (space group Im-3m) and trigonal Te (space group P3_121).", "Magnetism: no moments.", "This is the lowest state found from seven collinear starts. With each relaxed and with the full k-points, the best magnetic state is antiferromagnetic, with moments of up to 3.1 μB, and lies 12.9 meV per Fe higher.", "Band gap (r²SCAN): 0.43 eV, indirect, from a point near k = (0.29, 0, 0) to the zone-boundary point k = (0, 0.5, 0.5). The least direct gap is 0.90 eV, at a point near k = (0.19, 0, 0). Here k is in the reciprocal axes of the conventional cell.", "Band gap in r²SCAN, with spin–orbit coupling: 0.41 eV, against 0.43 eV without it. With it the least direct gap is 0.96 eV.", "In r²SCAN the coupling raises the formation energy by 0.009 eV per atom, to −0.056."]}, "run_times": {"this_calculation": ["The learned potential PET-OMat, first guess at the structure, which DFT may not use (6 atoms): 9 s on 4 vCPUs (AMD EPYC).", "r²SCAN single point, 11 runs: from 6 s (6 atoms, 90 k-points) to 41 s (12 atoms, 5×5×5 k-mesh, spin-polarised, light settings) on 4 vCPUs (Intel Xeon), summing to 3.0 min.", "r²SCAN single point, 3 runs (spin-polarised): from 8 s (12 atoms, 112 k-points, light settings) to 19 s (12 atoms, 120 k-points, light settings) on 16 vCPUs, summing to 44 s.", "r²SCAN relaxation (6 atoms, 144 k-points, 6 steps): 14 s on 4 vCPUs (Intel Xeon).", "r²SCAN relaxation (6 atoms, 280 k-points, spin-polarised, 7 steps): 16 s on 16 vCPUs (Intel Xeon).", "r²SCAN single point with band energies, 3 runs (6 atoms, 200 k-points): from 7 s (bands at 7 k-points) to 11 s (bands at 178 k-points) on 4 vCPUs (Intel Xeon), summing to 26 s.", "r²SCAN+SOC single point with band energies (6 atoms, 90 k-points, bands at 16 k-points): 15 s on 4 vCPUs (Intel Xeon).", "Together these used 32 vCPU-minutes."]}}